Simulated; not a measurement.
{"formula": "AuPSe4", "space_group": "P-1", "property": "spin–orbit splittings at the band edges", "method": {"name": "r²SCAN with spin–orbit coupling", "program": "dft", "known_error": "In our tests on 11 semiconductors with no atom heavier than tellurium, r²SCAN's split-off energies were typically 5% under the measured ones (in Carrier and Wei, arXiv:cond-mat/0403409), while its gaps are usually too narrow, and its spin splittings have had only one test against measurement (Sakano et al., arXiv:1205.3005)."}, "notes": ["The bands, and so the gap, were made self-consistent with spin–orbit coupling, with no atom moved.", "The crystal has an inversion, which with time reversal keeps every level twofold, so no band's spins are split.", "Coordinates of k are in the reciprocal axes of the conventional cell."], "caution": "The crystal's structure or ground state is in some doubt; see the notes after the results.", "structure": {"cell": {"a": 6.006, "b": 7.305, "c": 8.067, "alpha": 82.4, "beta": 96.17, "gamma": 80.42}, "sites": [["Au", "1a", 0, 0, 0], ["Au", "1h", 0.5, 0.5, 0.5], ["P", "2i", 0.1959, 0.7225, 0.739], ["Se", "2i", 0.1219, 0.2545, 0.1452], ["Se", "2i", 0.1552, 0.7496, 0.4615], ["Se", "2i", 0.331, 0.9574, 0.8402], ["Se", "2i", 0.4295, 0.4465, 0.7984]], "relaxed_in": "r²SCAN+rVV10", "starting_structure": "a calculated one from the Open Quantum Materials Database"}, "values": {"r²SCAN_gap_without_the_coupling_eV": 1.05, "r²SCAN_gap_with_the_coupling_eV": 1.05, "valence_top_at": "zone-boundary point k = (0.5, 0, −0.5)", "conduction_bottom_at": "near k = (0.17, 0.1, 0.37)", "valence_spin_splitting_meV": 0, "valence_spin_splitting_coefficient_α_eV_Å": 0, "conduction_spin_splitting_meV": 0, "conduction_spin_splitting_coefficient_α_eV_Å": 0}, "ground_state": {"method": "r²SCAN+rVV10", "program": "dft", "energy_above_hull_meV_per_atom": 0, "magnetic_order": "none"}, "notes_on_the_results": {"notes": ["Without the coupling, neither edge is a threefold level that lies clear of the other bands, so no split-off energy is given.", "The remaining notes are on the crystal's structure and ground state.", "The crystal's relaxation moved far from the starting structure.", "At its size, the gap in r²SCAN+rVV10 is typically 20 to 40% too narrow, by our tests, and can be under half the real one."]}, "run_times": {"this_property": ["r²SCAN single point (12 atoms, 36 k-points): 17 s on 4 vCPUs (AMD EPYC).", "r²SCAN single point (12 atoms, 120 k-points): 17 s on 16 vCPUs (AMD EPYC).", "r²SCAN single point with band energies, 2 runs (12 atoms, 36 k-points): 10 s (bands at 37 k-points) and 20 s (bands at 114 k-points) on 16 vCPUs (AMD EPYC).", "r²SCAN+SOC single point with band energies (12 atoms, 36 k-points, with a search for the band edges over many further k-points): 22 s on 16 vCPUs (AMD EPYC).", "Together these used 20 vCPU-minutes."]}}